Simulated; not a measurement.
{"formula": "Mn2Ru", "space_group": "Fd-3m", "property": "plasma frequency and Fermi velocity", "method": {"name": "r²SCAN", "program": "The DFT code and BoltzTraP2 26.3.1", "known_error": "In our tests on 28 metals, its plasma frequencies missed the measured ones by 13% in the median and were mostly too high, most of all in the magnets Fe and FeSn, at 1.7 and 2.6 times the measured."}, "notes": ["BoltzTraP2 interpolated the bands from 320 irreducible k-points. The sums over the Fermi surface are at 300 K, without spin–orbit coupling, averaged over magnetic domains. The plasma frequency is Drude's, unscreened. All electrons are taken to have one mean free path λ, which isn't calculated. Correlations that make electrons heavier are left out.", "These are the figures of the magnetic order that is given, and can change much with that order.", "The remaining notes are on the crystal's structure and ground state.", "r²SCAN can give a metal moments that are too large, or that the real one lacks, and can choose the wrong order.", "r²SCAN's large moments on Mn made several metals' volumes over 5% too large in our tests."], "caution": "The crystal's structure or ground state is in some doubt; see the notes after the results.", "values": {"plasma_frequency_eV": 1.92, "rms_fermi_velocity_1e5_m_per_s": 1.27, "resistivity_times_mean_free_path_1e-16_ohm_m2": 19.5}, "structure": {"origin_choice": 2, "cell": {"a": 6.821}, "sites": [["Mn", "16c", 0, 0, 0], ["Ru", "8b", 0.375, 0.375, 0.375]], "relaxed_in": "r²SCAN", "starting_structure": "a calculated one from the Open Quantum Materials Database"}, "ground_state": {"method": "r²SCAN", "program": "dft", "energy_above_hull_meV_per_atom": 294, "magnetic_order": "antiferromagnetic"}, "notes_on_the_results": {"notes": ["On their own k-mesh, these sums have 1.16 states per eV and atom at the Fermi level.", "The remaining notes are on the crystal's structure and ground state.", "Another structure of this formula, one from OQMD in space group P6_3/mmc, lies 72 meV per atom below the crystal.", "In its magnetic order, a distortion strains the crystal by up to 0.6% and shifts atoms by up to 0.06 Å, which is averaged out in the structure that is given."]}, "run_times": {"this_property": ["r²SCAN single point with band energies, 5 runs (12 atoms, 500 k-points, spin-polarised): from 25 s (bands at 60 k-points) to 57 s (bands at 320 k-points) on 16 vCPUs (AMD EPYC), summing to 3.3 min.", "BoltzTraP2, band interpolation and Boltzmann transport, 3 runs (12 atoms, 16 bands): from 5 s (60 irreducible k-points) to 7 s (320 irreducible k-points) on 4 vCPUs (AMD EPYC), summing to 17 s.", "Together these used 54 vCPU-minutes."]}}